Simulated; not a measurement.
{"material": "amorphous SiO₂/largely crystalline HfO₂ with an oxide layer of 75% Be and 25% Li", "family": "dipole layers between amorphous silica and largely crystalline hafnia", "design": {"dopant": "Li", "codopant": "Be", "share": 75}, "added_cations_1e14_per_cm2": {"Be": 5.44, "Li": 1.81}, "method": "Learned potentials made this structure. NEP89 quenched the two films, and PET-MAD relaxed them, and then, with every mass set to 25 u, melted the middle of the stack at 5000 K, held it at 3200 K for 4.5 ps, cooled it to 1400 K in 9 ps and then to 100 K, and relaxed it. r²SCAN at 500 eV (PAW, Γ point, dipole correction) then relaxed it for up to 12 steps, towards 0.12 eV/Å. Atoms tagged 0 stayed where the potentials put them, and those tagged 2 moved as one body. The undoped stacks' and crystalline oxides' values were calculated beforehand in the DFT code, with the same PAW files. A threshold shift is the vacuum step of a blank, which is the same stack with a layer of HfO₂, less this stack's.", "check_against_measurements": "This method missed its check: for six elements, differences between mean shifts were 0.32 V off, where 0.25 was allowed and predicting no change gives 0.44. That supports a large change's direction, and not its size. The other quantities are unchecked. No measured shift was compared for Be. No measured shift was compared for Li.", "limits": "There is no silicon channel, gate metal or fixed charge, and the layer was put at the interface by hand. The potentials have no explicit long-range electrostatics. PET-MAD's energies favour large dipoles more than r²SCAN's do, so it probably exaggerates differences between layers. The slab's free faces can set its gap. The melt's height is fixed by an assumed volume for each oxide, which the added thickness mostly repeats.", "note": "This is one small glass. Its step scatters from glass to glass by 0.6 to 1.2 V, depending on the layer, so only the mean of many is a prediction. A state's shares are as the DFT code divides it among the atoms, and another division would give other shares.", "zero_of_the_shifts": "The blank only adds HfO₂ to HfO₂, which should shift nothing, yet its vacuum step lies 0.26 ± 0.05 V from that of the stack with no layer, for an unknown cause. So the zero of these shifts is unsure by about that much, and those from the blank were mostly more negative than the measured ones. This layer's mean shift is negative from the blank and positive from the stack with no layer, so the calculation doesn't show which way it moves a threshold.", "threshold_shift_of_all_cells_V": {"mean": -0.21, "standard_error": 0.079, "cells": 128, "mean_from_the_stack_with_no_layer": 0.055}, "r2SCAN": {"vacuum_step_hafnia_less_silica_eV": -0.677, "slab_gap_eV": 3.69, "highest_filled_state_shares": {"O": 0.94, "Si": 0.0, "Hf": 0.05, "Be": 0.0, "Li": 0.0}, "lowest_empty_state_shares": {"O": 0.44, "Si": 0.0, "Hf": 0.56, "Be": 0.0, "Li": 0.0}, "threshold_shift_V": -0.207, "largest_force_left_eV_per_angstrom": 0.073, "dopants": {"Be": {"effective_coordination_number": 3.4, "oxygen_bond_angstrom": 1.586, "share_of_its_oxygens_on_Si": 0.36, "share_of_its_oxygens_on_Hf": 0.64}, "Li": {"effective_coordination_number": 2.8, "oxygen_bond_angstrom": 1.92, "share_of_its_oxygens_on_Si": 0.5, "share_of_its_oxygens_on_Hf": 0.5}}, "Si_O_Si_bridges": 45, "oxygens_on_one_Si": 7, "O_O_bonds": 0}, "structure_from_the_learned_potentials": {"cell_angstrom": [10.5, 10.5, 28.0], "elements": "O Si O O O O Si O O O Si O O Si O O Si Si Si O O Si O O O Si Si O Si O O O Si O O Si Si O O Si O Si O Si O O O O Si Si O O Si O O Si O O Si O O O O O O O Si O O O Si O O O Hf O O O O O Hf O O Hf O O Hf O O O Hf O O O Hf O O O Hf O Hf O O O O O O O O O O O Hf O O Hf Hf Hf O O Hf O O Hf Hf Hf Hf Hf Hf Hf O O O Hf Hf Hf O O O O O O Hf O Be O Be O O Li O O Be Be Be Be Li O O", "tags": "010010001011001101110100101100110100100110001000000100100001011101101111112212221112112212212112212111222112122222112122222121222111111121111212111111111111111", "positions_angstrom": [[7.891, 5.193, 6.634], [9.341, 1.612, 10.732], [6.822, 0.282, 8.363], [1.609, 0.13, 8.314], [2.178, 1.208, 10.421], [0.536, 1.276, 6.192], [8.693, 3.921, 7.298], [8.406, 7.182, 8.335], [0.463, 2.73, 13.653], [0.491, 7.145, 8.227], [9.011, 4.529, 10.457], [7.838, 1.67, 10.171], [2.058, 3.404, 5.684], [9.74, 7.282, 9.273], [9.904, 5.95, 10.259], [7.04, 9.045, 10.233], [4.563, 2.6, 8.572], [3.948, 8.298, 11.791], [0.604, 4.081, 12.77], [7.508, 4.5, 11.019], [5.439, 8.671, 8.067], [9.621, 9.225, 11.784], [3.94, 5.146, 5.545], [1.858, 6.798, 5.954], [2.947, 5.437, 10.145], [4.308, 0.776, 6.243], [6.445, 5.684, 11.225], [0.038, 8.283, 12.706], [6.03, 9.64, 9.217], [7.02, 7.79, 6.161], [5.48, 8.604, 12.335], [3.893, 1.539, 12.372], [7.302, 1.797, 8.629], [9.776, 8.586, 10.248], [4.41, 7.724, 5.799], [0.564, 7.515, 6.631], [6.96, 8.429, 11.714], [9.622, 7.086, 6.003], [4.414, 2.258, 5.495], [3.072, 4.014, 10.945], [9.792, 0.37, 11.679], [1.221, 1.483, 9.116], [6.127, 2.892, 8.67], [3.434, 6.524, 6.281], [3.791, 4.17, 12.373], [3.928, 3.719, 7.618], [5.436, 10.142, 5.886], [4.317, 1.161, 7.835], [8.194, 6.815, 6.754], [3.628, 3.622, 6.029], [8.135, 2.38, 7.345], [3.735, 8.672, 15.021], [0.884, 2.815, 6.613], [3.536, 6.479, 7.891], [10.163, 1.446, 9.365], [1.424, 10.497, 6.692], [8.848, 4.271, 8.858], [2.868, 0.084, 5.956], [5.616, 8.594, 6.45], [9.644, 3.161, 11.204], [0.703, 9.109, 6.373], [9.898, 5.174, 12.644], [1.485, 3.892, 11.354], [4.822, 0.006, 10.145], [10.112, 3.799, 6.524], [3.886, 2.967, 10.009], [4.072, 6.394, 9.422], [1.507, 2.741, 8.129], [5.52, 5.775, 9.834], [7.453, 6.945, 11.374], [3.548, 0.552, 11.144], [3.969, 7.799, 10.23], [3.876, 5.831, 14.665], [6.103, 6.775, 16.228], [10.183, 0.482, 20.976], [8.436, 9.866, 20.689], [10.348, 0.133, 18.713], [6.684, 9.544, 22.501], [8.434, 7.143, 20.497], [8.431, 1.893, 20.489], [8.898, 10.097, 16.878], [1.517, 5.15, 13.683], [3.168, 3.184, 14.609], [4.932, 8.397, 22.078], [8.387, 4.541, 17.27], [0.012, 6.175, 18.697], [1.432, 8.398, 22.082], [1.432, 4.62, 20.691], [5.236, 0.366, 16.345], [4.932, 9.867, 20.686], [8.432, 3.144, 22.075], [4.811, 8.552, 17.801], [8.433, 4.618, 20.689], [5.651, 5.721, 12.581], [8.891, 2.864, 18.046], [3.184, 1.851, 22.445], [3.187, 7.103, 22.454], [1.603, 7.517, 14.867], [6.683, 5.732, 20.98], [4.492, 5.077, 17.054], [0.003, 6.708, 13.973], [3.064, 0.517, 18.883], [4.93, 4.619, 20.69], [6.679, 7.104, 22.449], [6.682, 1.852, 22.443], [3.03, 5.893, 18.911], [7.472, 9.155, 15.948], [4.929, 7.144, 20.494], [1.691, 8.468, 17.633], [4.93, 1.893, 20.489], [10.179, 1.85, 22.448], [1.432, 9.868, 20.688], [3.182, 0.482, 20.974], [1.429, 7.146, 20.499], [3.328, 7.117, 12.703], [5.485, 8.966, 16.012], [8.434, 8.396, 22.08], [8.067, 6.518, 17.058], [3.181, 9.544, 22.502], [1.429, 1.895, 20.492], [4.931, 3.144, 22.075], [10.184, 9.543, 22.505], [10.18, 7.101, 22.457], [1.478, 4.817, 18.116], [10.182, 5.734, 20.983], [0.309, 8.196, 18.903], [1.431, 3.146, 22.077], [6.684, 0.481, 20.974], [3.181, 5.734, 20.982], [1.831, 9.312, 15.884], [10.416, 9.787, 15.679], [5.386, 2.691, 17.622], [0.182, 3.39, 18.85], [4.999, 0.895, 18.267], [4.908, 6.662, 18.353], [1.41, 1.585, 18.338], [6.682, 4.292, 22.503], [6.737, 6.123, 18.793], [0.02, 2.228, 16.814], [8.116, 1.465, 16.868], [9.185, 6.593, 15.409], [10.182, 4.291, 22.505], [1.405, 2.547, 15.39], [3.18, 4.292, 22.505], [4.226, 3.638, 17.561], [6.708, 0.351, 18.926], [3.715, 2.802, 13.196], [2.11, 0.839, 16.294], [8.143, 9.145, 12.511], [6.394, 1.884, 16.194], [3.058, 9.636, 11.837], [9.081, 8.224, 17.873], [2.632, 4.781, 14.826], [3.117, 7.346, 14.328], [4.215, 5.666, 13.037], [4.955, 5.765, 15.79], [1.228, 5.963, 10.848], [1.572, 4.547, 16.123], [2.753, 3.154, 18.024]]}, "structure_after_r2SCAN": {"cell_angstrom": [10.5, 10.5, 28.0], "elements": "O Si O O O O Si O O O Si O O Si O O Si Si Si O O Si O O O Si Si O Si O O O Si O O Si Si O O Si O Si O Si O O O O Si Si O O Si O O Si O O Si O O O O O O O Si O O O Si O O O Hf O O O O O Hf O O Hf O O Hf O O O Hf O O O Hf O O O Hf O Hf O O O O O O O O O O O Hf O O Hf Hf Hf O O Hf O O Hf Hf Hf Hf Hf Hf Hf O O O Hf Hf Hf O O O O O O Hf O Be O Be O O Li O O Be Be Be Be Li O O", "tags": "010010001011001101110100101100110100100110001000000100100001011101101111112212221112112212212112212111222112122222112122222121222111111121111212111111111111111", "positions_angstrom": [[7.891, 5.193, 6.634], [9.324, 1.487, 10.704], [6.822, 0.282, 8.363], [1.609, 0.13, 8.314], [2.159, 1.135, 10.427], [0.536, 1.276, 6.192], [8.693, 3.921, 7.298], [8.406, 7.182, 8.335], [0.404, 2.434, 13.462], [0.491, 7.145, 8.227], [9.054, 4.528, 10.54], [7.824, 1.632, 10.17], [2.058, 3.404, 5.684], [9.74, 7.282, 9.273], [9.926, 5.958, 10.208], [7.012, 9.014, 10.246], [4.563, 2.6, 8.572], [3.916, 8.162, 11.781], [0.442, 3.76, 12.526], [7.508, 4.403, 10.989], [5.439, 8.671, 8.067], [9.574, 9.132, 11.778], [3.94, 5.146, 5.545], [1.858, 6.798, 5.954], [2.943, 5.358, 10.092], [4.308, 0.776, 6.243], [6.422, 5.561, 11.186], [-0.006, 8.142, 12.635], [6.03, 9.64, 9.217], [7.02, 7.79, 6.161], [5.441, 8.476, 12.346], [3.977, 1.374, 12.294], [7.302, 1.797, 8.629], [9.725, 8.592, 10.217], [4.41, 7.724, 5.799], [0.564, 7.515, 6.631], [6.915, 8.34, 11.698], [9.622, 7.086, 6.003], [4.414, 2.258, 5.495], [3.024, 3.924, 10.862], [9.736, 0.271, 11.683], [1.221, 1.483, 9.116], [6.127, 2.892, 8.67], [3.434, 6.524, 6.281], [3.723, 4.022, 12.294], [3.928, 3.719, 7.618], [5.436, 10.142, 5.886], [4.317, 1.161, 7.835], [8.194, 6.815, 6.754], [3.628, 3.622, 6.029], [8.135, 2.38, 7.345], [3.658, 8.307, 14.942], [0.884, 2.815, 6.613], [3.536, 6.479, 7.891], [10.158, 1.373, 9.343], [1.424, 10.497, 6.692], [8.848, 4.271, 8.858], [2.868, 0.084, 5.956], [5.616, 8.594, 6.45], [9.668, 3.012, 11.206], [0.703, 9.109, 6.373], [9.781, 4.96, 12.318], [1.44, 3.737, 11.158], [4.797, -0.075, 10.105], [10.112, 3.799, 6.524], [3.865, 2.877, 9.984], [4.08, 6.321, 9.401], [1.507, 2.741, 8.129], [5.514, 5.66, 9.787], [7.394, 6.855, 11.342], [3.529, 0.418, 11.095], [4.003, 7.711, 10.214], [3.733, 5.526, 14.542], [6.004, 6.289, 16.017], [10.364, -0.115, 20.787], [8.616, 9.269, 20.5], [10.477, -0.4, 18.576], [6.864, 8.947, 22.312], [8.615, 6.546, 20.308], [8.611, 1.296, 20.3], [8.784, 9.617, 17.069], [1.321, 4.836, 13.509], [3.125, 2.909, 14.451], [5.113, 7.8, 21.889], [8.539, 4.196, 17.009], [0.193, 5.61, 18.58], [1.612, 7.801, 21.893], [1.612, 4.023, 20.502], [5.427, -0.146, 16.185], [5.113, 9.27, 20.497], [8.612, 2.547, 21.886], [4.825, 8.035, 17.674], [8.614, 4.021, 20.5], [5.608, 5.553, 12.532], [9.025, 2.53, 17.802], [3.364, 1.254, 22.256], [3.368, 6.506, 22.265], [1.502, 7.165, 14.704], [6.863, 5.134, 20.791], [4.554, 4.493, 16.823], [-0.083, 6.447, 13.764], [3.216, 0.007, 18.67], [5.111, 4.022, 20.501], [6.86, 6.506, 22.26], [6.862, 1.255, 22.254], [3.188, 5.314, 18.736], [7.492, 8.394, 16.157], [5.109, 6.547, 20.305], [1.787, 7.956, 17.475], [5.111, 1.296, 20.3], [10.36, 1.253, 22.259], [1.612, 9.271, 20.5], [3.363, -0.115, 20.785], [1.61, 6.549, 20.31], [3.28, 6.926, 12.61], [5.459, 8.431, 15.888], [8.614, 7.799, 21.891], [8.059, 6.207, 16.839], [3.362, 8.947, 22.313], [1.61, 1.298, 20.303], [5.112, 2.547, 21.886], [10.365, 8.946, 22.316], [10.36, 6.504, 22.268], [1.602, 4.286, 17.954], [10.362, 5.137, 20.794], [0.46, 7.627, 18.78], [1.611, 2.549, 21.888], [6.865, -0.116, 20.785], [3.362, 5.137, 20.793], [1.708, 8.905, 15.78], [10.278, 9.347, 15.786], [5.486, 2.146, 17.499], [0.318, 2.849, 18.713], [5.178, 0.328, 18.115], [5.005, 6.113, 18.141], [1.517, 1.071, 18.145], [6.862, 3.695, 22.314], [6.849, 5.626, 18.558], [0.086, 1.837, 16.622], [8.188, 1.044, 16.785], [9.114, 6.22, 15.135], [10.362, 3.694, 22.316], [1.398, 2.157, 15.181], [3.361, 3.695, 22.316], [4.308, 3.071, 17.349], [6.928, -0.339, 18.688], [3.722, 2.626, 13.074], [2.105, 0.408, 16.054], [8.1, 9.032, 12.517], [6.502, 1.45, 16.028], [3.024, 9.502, 11.785], [9.223, 7.639, 17.824], [2.491, 4.459, 14.652], [3.031, 7.035, 14.24], [4.155, 5.473, 12.95], [4.87, 5.289, 15.593], [1.238, 5.849, 10.732], [1.542, 4.144, 15.96], [2.838, 2.613, 17.776]]}, "run_times": ["melt and quench of 2 cells with the learned potential PET-MAD, 64 runs (159 atoms): 2,230 to 5,603 s each on 4 vCPUs (AMD EPYC, Intel Xeon).", "r²SCAN relaxation, 128 runs (159 atoms): 107 to 1,411 s each on 16 vCPUs (AMD EPYC, Intel Xeon).", "HSE06 single point, 4 runs (159 atoms): 487 to 757 s each on 16 vCPUs (AMD EPYC, Intel Xeon)."]}